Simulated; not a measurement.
{"formula": "CaPtO3", "space_group": "Cmcm", "property": "the elastic constants, and the bulk, shear and Young's moduli", "method": {"name": "small strains, starting from the crystal as relaxed in SCAN", "program": "VASP 6.6.1", "run_in": "SCAN", "as_run": ["VASP strained the relaxed crystal, in SCAN."], "in_general": "The cell is strained slightly along each independent direction, its atoms are relaxed, and the elastic constants are read from the stresses, in the ground state's own method and magnetic order. The moduli are Hill's means for a dense polycrystal at 0 K. They say how a perfect crystal gives at first, and nothing of when it yields or breaks. Our DFT code, VASP or ABINIT gives the forces and stresses, and our own scripts fit the constants to them. Outside our DFT code they also relax the atoms, and they correct VASP's stress for its cutoff."}, "notes": ["VASP strained the relaxed crystal, in SCAN."], "structure": {"cell": {"a": 3.131, "b": 9.874, "c": 7.33}, "sites": [["Ca", "4c", 0, 0.2495, 0.25], ["Pt", "4a", 0, 0, 0], ["O", "4c", 0, 0.9169, 0.25], ["O", "8f", 0, 0.3721, 0.5471]], "relaxed_in": "SCAN", "starting_structure": "a measured one from the Crystallography Open Database"}, "values": {"bulk_modulus_in_GPa": 175, "shear_modulus_in_GPa": 85, "Young's_modulus_in_GPa": 219}, "notes_on_the_results": {"notes": ["Elastic constants in GPa (atoms relaxed under strains of about 1%, x along a and y in the plane of a and b): C₁₁ = 390, C₁₂ = 108, C₁₃ = 66.5, C₂₂ = 242, C₂₃ = 129, C₃₃ = 343, C₄₄ = 73.6, C₅₅ = 52.7, C₆₆ = 101.", "A polycrystal, by Hill's mean: bulk modulus 175 GPa, shear modulus 84.7 GPa, Young's modulus 219 GPa, Poisson's ratio 0.29."]}, "run_times": {"this_calculation": ["The learned potential PET-OMat, finite-difference Hessian to precondition DFT's relaxation, 7 runs (10 atoms): 10 to 14 s each on 4 vCPUs, summing to 86 s.", "VASP, SCAN relaxation in a fixed cell for the elastic constants, 7 runs (10 atoms, 162 k-points): from 98 s (3 steps) to 4.7 min (5 steps) on 16 vCPUs, summing to 21 min.", "Together these used 5.6 vCPU-hours."]}}